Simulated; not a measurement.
{"formula": "RbYO2", "space_group": "R-3m", "property": "Bader charges", "method": {"name": "r²SCAN, with Bader's analysis of the density", "program": "our DFT code", "known_error": "In our tests on over 100 crystals, our DFT code's and VASP's mean charges of an element differed by 0.01 e in the median, and by about 0.3 e at most, in perchlorates, where our DFT code's match a calculation with all the electrons."}, "notes": ["A Bader charge is not an oxidation state: in a salt it's usually smaller, and in an alloy it also counts how the atoms share the space.", "Our own script averages the atoms' charges, and gives any maximum of the density on a bond between two like atoms of a non-metal or metalloid to those atoms.", "The remaining notes are on the crystal's structure and ground state.", "The gap in r²SCAN is typically 20 to 30% too narrow, by our tests."], "values": {"mean_charges_e": {"Rb": 0.81, "Y": 2.17, "O": -1.49}, "mean_basin_volumes_Å3": {"Rb": 22.9, "Y": 12.9, "O": 16.3}}, "structure": {"cell": {"a": 3.482, "c": 19.517}, "sites": [["Rb", "3a", 0, 0, 0], ["Y", "3b", 0, 0, 0.5], ["O", "6c", 0, 0, 0.2253]], "relaxed_in": "r²SCAN", "starting_structure": "a calculated one from the Materials Project"}, "ground_state": {"method": "r²SCAN", "program": "our DFT code", "energy_above_hull_meV_per_atom": 0, "magnetic_order": "none"}, "run_times": {"this_property": ["Our DFT code, r²SCAN single point with Bader charges (4 atoms, 578 k-points): 4 s on 4 vCPUs (AMD EPYC)."]}}